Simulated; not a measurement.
{"formula": "MnCoZn", "space_group": "P3m1", "property": "orbital make-up of the electronic states", "method": {"name": "r²SCAN, with Löwdin's projections of the states", "program": "our DFT code", "known_error": "In our tests on 61 crystals, our DFT code and VASP agreed within 0.05 eV on a centre and 1 point on a share nine times in ten, but another choice of orbitals often changes a share by 10 to 60% of itself, and typically moves a centre by 0.1 eV, or by 0.3 for an early metal's d and 0.7 for a metal's p."}, "notes": ["Our DFT code projects the states on free atoms' orbitals, made orthogonal by Löwdin's method, and our own script averages over energy, so counts and shares are approximate.", "A shell's centre is the mean energy of the middle 80% of its filled states, over all its element's atoms, and its marks are the means around their 10% and 90% points. Its count includes its share of the bonds, so a formally empty shell has one too.", "In our tests against measurement (in arXiv:1505.05245 and arXiv:2007.11150), r²SCAN put the d states of Zn and Cd 1.6 to 3.2 eV too high.", "Energies are from the Fermi level, and states are counted down to −12 eV, or −17 for Zn 3d. A shell may have gaps between its marks, so its centre is a mean and needn't be a level. Weight in a distant band can pull a mark far out, and the centre too.", "Densities of states are of both spins, and are converged to about 5%, except beside narrow peaks and in dips. Those at the Fermi level are averaged over about 0.1 eV, so beside a steep edge they take in its tail.", "The rest of the states lies in shells that aren't named, such as most elements' outer s, or in no orbital, as between the atoms. Most metals' empty p shells aren't projected on, so their neighbours' counts and shares take in part of that weight.", "The remaining notes are on the crystal's structure and ground state.", "r²SCAN puts the magnetic metals Cr, Fe and Co too low in energy beside many of their compounds, so one that has been made can seem unstable, most of all where that element is among its competing phases.", "r²SCAN can give a metal moments that are too large, or that the real one lacks, and can choose the wrong order.", "r²SCAN's large moments on Mn made several metals' volumes over 5% too large in our tests."], "values": {"filled_shells": {"Mn 3d": {"electrons_per_atom": 5.8, "centre_eV": -2.51, "lower_mark_eV": -4.4, "upper_mark_eV": -1.0}, "Co 3d": {"electrons_per_atom": 7.9, "centre_eV": -2.26, "lower_mark_eV": -4.0, "upper_mark_eV": -0.9}, "Zn 3d": {"electrons_per_atom": 10.0, "centre_eV": -7.45, "lower_mark_eV": -7.8, "upper_mark_eV": -7.0}}, "states_at_the_fermi_level_per_eV_per_atom": 0.63, "mean_states_per_eV_per_atom_in_ranges_from_the_fermi_level": {"−1.5 to 0 eV": 0.94, "−0.3 to 0 eV": 0.42, "0 to 0.3 eV": 0.59, "0 to 1.5 eV": 0.55}, "shares_at_the_fermi_level_percent": {"Mn 3d": 44, "Co 3d": 34, "Zn 3d": 1, "the rest": 21}, "states_at_the_fermi_level_per_eV_per_atom_of_its_element": {"Mn 3d": 0.83, "Co 3d": 0.64, "Zn 3d": 0.015}}, "structure": {"cell": {"a": 4.143, "c": 2.569}, "sites": [["Mn", "1a", 0, 0, 0], ["Co", "1b", "1/3", "2/3", 0.303], ["Zn", "1c", "2/3", "1/3", 0.6127]], "relaxed_in": "r²SCAN", "starting_structure": "a calculated one from the Alexandria database"}, "ground_state": {"method": "r²SCAN", "program": "our DFT code", "energy_above_hull_meV_per_atom": 113, "magnetic_order": "ferromagnetic"}, "notes_on_the_results": {"notes": ["Within 1.5 eV of the Fermi level the density of states, per eV and atom and averaged over about 0.1 eV, is highest (1.99) at the lower end of that range. Within 1.5 eV of the Fermi level it is lowest (0.26) at +0.50 eV."]}, "run_times": {"this_property": ["Our DFT code, r²SCAN single point with density of states (3 atoms, 1,400 k-points, 8,100-point k-mesh for the density of states, spin-polarised): 1.8 min on 4 vCPUs (Intel Xeon)."]}}